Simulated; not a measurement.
{"property": "capture of carriers at a defect's level", "host": "α-Al₂O₃", "formula": "Al2O3", "space_group": "R-3c", "defect": "Si on a site of Al next to a vacancy of O", "symbol": "Si_Al–v_O", "level": "(+3/+2)", "series": ["Capture at the levels of Si_Al–v_O in α-Al₂O₃", "Capture at the (+3/+2) level of Si_Al in α-Al₂O₃, alone and with a neighbouring defect", "Capture at the (+3/+2) level of v_O in α-Al₂O₃, alone and with a neighbouring defect"], "method": "Every value is calculated by DFT, and not measured, in our plane-wave PAW DFT code. Each is under its method's name: the screened hybrid HSE06; DD-r²SCAN, which is r²SCAN with a share of 1/ε∞ = 0.322 of unscreened exact exchange; the middle-range hybrid HISS; or plain r²SCAN, whose gap is too narrow. The cell has 190 sites, on r²SCAN's lattice, with one mean-value k-point and smooth cutoffs centred on 510 eV (HSE06 and HISS) and 540 eV (DD-r²SCAN and r²SCAN). Each charge's start came from a search of many sites, shapes and spins in r²SCAN and HSE06, on an earlier build. HSE06 relaxed those starts. To find two states that a downhill path joins, one charge's structure is then given the other charge and relaxed. Each method relaxed both states at those spins, and followed each along the line through the minima, with closed shells kept unpolarised. Lower electronic states were searched for at both minima's structures, and not at the other points. The points take a looser SCF tolerance than the default, which moved a test's energy by under 0.2 meV. Where the carrier leaves its orbital on the defect, the difference of the two curves is extended as a straight line. Levels have Kumagai and Oba's correction (Phys. Rev. B 89, 195205), and count from that method's own band edges. The ions beyond the cell are added, as a second vibration that a point charge displaces, to the relaxation energies, Huang–Rhys factors, light, barriers and cross-sections. Cross-sections follow Alkauskas, Yan and Van de Walle (Phys. Rev. B 90, 075202), on each method's anharmonic curves. All take HSE06's electron–phonon coupling with the bands within 26 meV of the edge, uncorrected for the cell's charge, and a point charge's Sommerfeld factor at HSE06's harmonic mean mass. That analysis is by our own code. There is no spin–orbit coupling, dispersion term, vibrational entropy or narrowing of the gap by vibrations.", "lab_check": {"result": "This kind missed most of the marks that were set before it was compared with measurements. Only its levels passed. The figures are HSE06's, mostly for Si, Ge and GaN, and no gate oxide or silicon nitride was checked.", "levels": "Passed in HSE06 and DD-r²SCAN, and missed in the other two. 55 of 57 were found, and missed by 0.13 eV on average (10% of the gap), and by up to 0.67. DD-r²SCAN's missed by 0.13, HISS's by 0.18 and r²SCAN's by 0.28. Differences within a host missed by 0.14 eV, which is 90% of their mean size, though those over 0.2 eV had the right sign in 93% of pairs. The only three in oxides (Ga₂O₃ and ZnO) were all about 0.4 eV too shallow (34 to 71% of their depth). HSE06's gaps of GaN and AlN are 8% too narrow, and the other hybrids' 5 to 16% too wide. Oxides' gaps may be further off.", "relaxation_energies": "Missed. 20 were too large by 0.17 eV on average (53% of the measured mean), as an offset and not a factor, and the other hybrids' were larger still. In GaN about 0.07 eV of that comes from how the measured ones are defined. Changes within a host were good to 28%, and those over 0.1 eV had the right sign in 96% of pairs. Ten phonon energies were 37% too low, largely as they leave out the ions beyond the cell.", "light": "Missed. All 16 energies were too low, by 0.45 eV on average (17%; DD-r²SCAN's missed by 12% and HISS's by 11%) and by up to 1.3 in ZnO, though changes over 0.2 eV within a host all had the right sign. Ten widths in GaN were within 11% on average, but their order was unreliable.", "cross_sections": "Missed badly. 30 of 44 got a value. The 16 that release under three times their relaxation energy were off by a median factor of 10, and by up to 10⁵. The other 14 were off by a median factor of about 6,000, and by up to 10¹⁰ or more, nearly all too low, as were all 7 at attractive centres.", "barriers": "Missed. The cross-sections' own had a value for only 11, which missed by 0.02 eV on average, or as much as their size. Of the 16 classical barriers on the curves, 8 were under 0.1 eV, and the rest were 0.12 to 2.3 eV. So a high barrier or a small cross-section here doesn't show that the real capture is slow."}, "known_error": "A random sample, of 69 levels of 25 defects, was repeated in HSE06 in a cell about twice as large, at one k-point. In gaps over 2 eV the levels moved by 0.3% of the gap on average, the relaxation energies by 1.5% of their mean and the barriers by 5% of theirs. In narrower gaps those were 1.3%, 7% and 27%, the last mostly in a few cases. Cross-sections typically moved under twofold, but at worst by over 10⁵ (in Ge). By the later, fuller set of those repeats, about one in nine distances between the minima, and one in seven Huang–Rhys factors, moved by 10% or more. Searching 26 crossings in all coordinates changed their barriers by about 20% of their mean, and lowered 5 by over 0.1 eV. In a small cell, VASP's HSE06 repeated 172 sums of the two relaxation energies to 0.3% of their mean in the wider gaps, and to 0.5% in the narrower. In one more it ended in another electronic state, and was 55% higher. A barrier that rests on an extended curve is rough. Searching 61 defects again, with three times the random moves, found a lower state at 7 of their 183 stable charges (4%).", "definitions": "Q is the mass-weighted distance along the straight line from the higher charge's minimum (x = 0) to the lower's (x = 1). A charge's relaxation energy is its energy at the other's structure above its own minimum. Its phonon energy is from the cell's curvature along Q about that minimum, and its Huang–Rhys factor counts the phonons in its relaxation. A barrier on the curves is the least classical energy at which the two states meet, with the carrier at its band's edge. Tunnelling or a crossing off the line can make a real activation energy far lower, and a repulsive centre's field adds to it. Marcus's is (released − λ)²/4λ, for the mean relaxation energy λ, where the two are within twofold. A capture is inverted if it releases more than the final charge's relaxation energy. Light's energies are vertical ones, between the level and that band's edge. They're given where they lie in the gap and both charges keep the carrier on the defect, and don't show that it glows. A width is at half height, for a Gaussian. It takes one vibration along the line for all those in the cell, and so is narrower than they would give wherever soft and stiff ones both take part. A cross-section is for direct capture by many phonons alone, into one final structure, and is the coefficient over √(3kT/m), with the density-of-states mass. It leaves out capture through excited or hydrogen-like states, other vibrations, Auger capture and light, so a real one can be far larger. The carrier is taken to be in its band, though many oxides trap holes by themselves. A host's atom between the sites, with an empty site beside it, has sometimes just swung aside by about 1 Å, with its bonds whole. A small v is a vacancy.", "notes_with_values_in_HSE06_unless_they_name_another_method": ["Some of these results are doubtful; see the notes after them."], "band_gap_eV": {"HSE06": 8.11, "DD-r²SCAN": 10.15, "HISS": 9.45, "r²SCAN": 7.15}, "level_above_valence_band_eV": {"HSE06": 3.12, "DD-r²SCAN": 4.19, "HISS": 3.85, "r²SCAN": 2.25}, "distance_between_the_minima_u½Å": {"HSE06": 1.77, "DD-r²SCAN": 1.77, "HISS": 1.79, "r²SCAN": 1.74}, "longest_move_of_an_atom_Å": {"HSE06": 0.18, "DD-r²SCAN": 0.17, "HISS": 0.18, "r²SCAN": 0.17}, "part_of_each_relaxation_energy_from_ions_beyond_the_cell_eV": 0.39, "states": [{"charge": 3, "net_spin_μB": 0, "structure_in_HSE06": "One Si lies on a 6-fold site of Al, with 5 O at 1.65 to 1.83 Å. A 4-fold site of O is empty, 2.13 Å from the Si.", "relaxation_energy_eV": {"HSE06": 1.57, "DD-r²SCAN": 1.66, "HISS": 1.67, "r²SCAN": 1.54}, "phonon_energy_meV": {"HSE06": 56, "DD-r²SCAN": 58, "HISS": 58, "r²SCAN": 57}, "Huang_Rhys_factor": {"HSE06": 25.0, "DD-r²SCAN": 25.0, "HISS": 26.0, "r²SCAN": 24.0}}, {"charge": 2, "net_spin_μB": 1, "structure_in_HSE06": "One Si lies on a 6-fold site of Al, with 5 O at 1.69 to 1.85 Å. A 4-fold site of O is empty, 2.05 Å from the Si.", "relaxation_energy_eV": {"HSE06": 1.58, "DD-r²SCAN": 1.65, "HISS": 1.66, "r²SCAN": 1.56}, "phonon_energy_meV": {"HSE06": 57, "DD-r²SCAN": 59, "HISS": 58, "r²SCAN": 57}, "Huang_Rhys_factor": {"HSE06": 24.0, "DD-r²SCAN": 25.0, "HISS": 25.0, "r²SCAN": 24.0}}], "electron_capture": {"reaction": "Si_Al–v_O(+3) + e⁻ → Si_Al–v_O(+2)", "centre": "attractive", "energy_released_eV": {"HSE06": 4.99, "DD-r²SCAN": 5.96, "HISS": 5.6, "r²SCAN": 4.91}, "barrier_rests_on_an_extended_curve_in": "DD-r²SCAN, HISS and r²SCAN", "barrier_on_the_curves_eV": {"DD-r²SCAN": "over 2.5", "HISS": "over 2.5"}, "Marcus's_barrier_eV": {"HSE06": 1.86, "DD-r²SCAN": "over 2.5", "HISS": 2.32, "r²SCAN": 1.82}, "emitted_light_eV": {"HSE06": 3.42, "DD-r²SCAN": 4.31, "HISS": 3.94, "r²SCAN": 3.35}, "its_width_at_0_K_eV": {"HSE06": 0.77, "DD-r²SCAN": 0.79, "HISS": 0.79, "r²SCAN": 0.77}, "absorbed_light_that_frees_the_carrier_eV": {"HSE06": 6.57, "DD-r²SCAN": 7.61, "HISS": 7.27, "r²SCAN": 6.44}, "doubts_on_the_cross_section": "In HSE06 the capture releases over three times its relaxation energy, where one vibration gives far too little, and other routes usually take over. An attractive centre often captures much faster through its hydrogen-like states.", "direct_multiphonon_cross_section_at_300_K_cm²": {"HSE06": "under 1e-24", "DD-r²SCAN": "under 1e-24", "HISS": "under 1e-24", "r²SCAN": "under 1e-24"}, "in_HSE06": {"coupling_eV_per_u½Å": 0.17, "coupling_taken_at": "Si_Al–v_O(+2)", "Sommerfeld_factor_at_300_K": 30.0}}, "hole_capture": {"reaction": "Si_Al–v_O(+2) + h⁺ → Si_Al–v_O(+3)", "centre": "repulsive", "energy_released_eV": {"HSE06": 3.12, "DD-r²SCAN": 4.19, "HISS": 3.85, "r²SCAN": 2.25}, "barrier_on_the_curves_eV": {"r²SCAN": 0.09}, "Marcus's_barrier_eV": {"HSE06": 0.38, "DD-r²SCAN": 0.98, "HISS": 0.71, "r²SCAN": 0.08}, "emitted_light_eV": {"HSE06": 1.55, "DD-r²SCAN": 2.54, "HISS": 2.17, "r²SCAN": 0.71}, "its_width_at_0_K_eV": {"HSE06": 0.77, "DD-r²SCAN": 0.8, "HISS": 0.8}, "absorbed_light_that_frees_the_carrier_eV": {"HSE06": 4.7, "DD-r²SCAN": 5.84, "HISS": 5.51, "r²SCAN": 3.8}, "doubts_on_the_cross_section": "The coupling along the line is very weak, as it is where symmetry forbids it, so other vibrations, or a band just past the edge, may carry the capture. A point charge overstates the repulsion of so heavy or weakly screened a carrier.", "direct_multiphonon_cross_section_at_300_K_cm²": {"HSE06": "under 1e-24", "DD-r²SCAN": "under 1e-24", "HISS": "under 1e-24", "r²SCAN": 1.2e-23}, "in_HSE06": {"coupling_eV_per_u½Å": 0.0013, "coupling_taken_at": "Si_Al–v_O(+3)", "Sommerfeld_factor_at_300_K": 5.9e-06}}, "agreement_between_methods": {"the_level_lies": {"in the gap's lower half": "HSE06, DD-r²SCAN, HISS and r²SCAN"}, "the_lower_barrier_on_the_curves_is": {"the hole's": "HSE06, DD-r²SCAN, HISS and r²SCAN"}, "the_electron's_capture_is": {"inverted": "HSE06, DD-r²SCAN, HISS and r²SCAN"}, "the_hole's_capture_is": {"inverted": "HSE06, DD-r²SCAN, HISS and r²SCAN"}, "range_of_λ_among_the_hybrids_as_percent_of_its_mean": 6}, "atoms_in_HSE06": {"orbital_that_takes_the_carrier": "By Löwdin's projections at x = 0.5 and one k-point, which can make like atoms differ, it has 20% on Al1 (mostly p), 18% on Al2 (mostly p), 10% on Si1 (mostly p) and 10% on Al3 (mostly p), and 2% on the half of the atoms that is furthest from the defect.", "bonds_and_near_distances_that_change_most_Å_from_+3_to_+2": ["Al2–Al1 3.724 → 3.434", "Al3–Al1 3.960 → 3.713", "Al2–Si1 3.938 → 3.716", "O6–Al1 1.780 → 1.871", "O2–Al6 2.286 → 2.195", "Al5–O5 2.076 → 1.991", "Al2–O7 1.778 → 1.859", "O3–Al7 2.228 → 2.151", "Al4–O4 2.000 → 1.946"], "shortest_distances_between_a_vacancy's_neighbours_Å": ["Al–Si 2.88 → 2.77 (2.65 in the perfect crystal)", "Al–Al 3.11 → 2.95 (2.79 in the perfect crystal)", "Al–Si 3.13 → 2.94 (2.79 in the perfect crystal)", "Al–Al 3.72 → 3.43 (3.22 in the perfect crystal)", "Al–Si 3.94 → 3.72 (3.50 in the perfect crystal)", "Al–Al 3.96 → 3.71 (3.50 in the perfect crystal)"], "columns": "atom | place at x = 0, in Å from the defect's middle | move to x = 1, in Å | moments at x = 0 and 1, in μB | Bader charges likewise", "nearest_atoms": ["Si1 | 0.81 -0.01 0.69 | -0.07 0.01 -0.05 | 0.00 0.14 | 3.29 2.98", "O1 | 2.27 -0.07 1.46 | -0.04 0.00 -0.02 | 0.00 0.00 | -1.72 -1.71", "O2 | -0.10 1.30 1.32 | 0.02 0.04 0.05 | 0.00 0.03 | -1.70 -1.71", "O3 | -0.21 -1.26 1.32 | 0.01 -0.02 0.06 | 0.00 0.04 | -1.70 -1.75", "O4 | 1.27 -1.16 -0.64 | 0.03 -0.03 0.00 | 0.00 0.04 | -1.71 -1.74", "O5 | 1.24 1.15 -0.66 | 0.06 0.03 0.00 | 0.00 0.04 | -1.71 -1.75", "Al1 | -1.88 -1.56 0.29 | 0.09 0.13 -0.09 | 0.00 0.18 | 2.57 2.41", "Al2 | -1.88 1.59 -1.69 | 0.07 -0.11 0.08 | 0.00 0.16 | 2.56 2.44", "Al3 | 0.77 0.03 -2.19 | -0.06 -0.01 0.07 | 0.00 0.10 | 2.57 2.55", "Al4 | 3.09 -1.40 0.15 | -0.02 0.01 0.00 | 0.00 0.00 | 2.59 2.59", "Al5 | 3.09 1.38 -1.56 | -0.03 0.00 0.01 | 0.00 0.00 | 2.59 2.59", "Al6 | 0.69 2.80 2.85 | -0.01 -0.01 -0.02 | 0.00 0.00 | 2.59 2.59", "Al7 | -1.78 -1.36 2.90 | 0.01 0.01 -0.05 | 0.00 0.00 | 2.58 2.59", "O6 | -2.44 -2.69 1.55 | 0.01 0.06 -0.05 | 0.00 0.00 | -1.73 -1.73", "O7 | -2.48 2.73 -2.93 | 0.01 -0.06 0.05 | 0.00 0.00 | -1.73 -1.73"]}, "curves_in_HSE06": {"columns": "x | Q in u½Å | the cell's energy in eV above its own minimum, of Si_Al–v_O(+3) | of Si_Al–v_O(+2). Brackets mark a point that the curve leaves out, as one charge's electrons are changing their state there or before it, and a dash one that wasn't obtained.", "points": ["-1.48 | -2.61 | 2.601 | (6.593)", "-1.08 | -1.92 | 1.400 | 4.870", "-0.71 | -1.26 | 0.601 | 3.362", "-0.34 | -0.61 | 0.141 | 2.113", "0.00 | 0.00 | 0.000 | 1.183", "0.25 | 0.44 | 0.074 | 0.670", "0.50 | 0.89 | 0.296 | 0.300", "0.75 | 1.33 | 0.664 | 0.075", "1.00 | 1.77 | 1.176 | 0.000", "1.34 | 2.37 | 2.098 | 0.143", "1.70 | 3.01 | 3.327 | 0.602", "2.45 | 4.33 | (6.530) | 2.598"]}, "host_crystal": {"primitive_cell_Å": ["-4.7596 0.0000 0.0000", "2.3798 -4.1219 0.0000", "-2.3798 1.3740 4.3321"], "supercell_matrix": [[-2, -3, -1], [0, 2, -1], [3, 0, -1]], "nearest_image_Å": 12.7, "means_over_directions_in_r²SCAN": {"optical_permittivity": 3.1, "static_permittivity": 10.1, "mean_longitudinal_optical_phonon_meV": 108}, "masses_of_one_band_and_valley_in_HSE06": {"electron": {"density_of_states": 0.38, "harmonic_mean": 0.38}, "hole": {"density_of_states": 2.1, "harmonic_mean": 0.9}}}, "notes_on_the_results": {"notes_with_values_in_HSE06_unless_they_name_another_method": ["This Si_Al–v_O(+2) lies 0.02 eV above the lowest that was found at that charge. The level between the two charges' lowest states is at 3.10 eV from the valence band's edge.", "In the search for starts this pair at +3 and +2 lay above its separated parts at every Fermi level, so there it isn't bound, and would last only while they can't move."]}, "run_times": ["HSE06 relaxation and search for lower electronic states in our DFT code, 3 runs (189 atoms): 19 to 30 s each on one H100.", "HSE06 in our DFT code: both charges' relaxations, the points of both curves, and the searches for lower electronic states (189 atoms): 140 s on one H100.", "HSE06 relaxation of the perfect supercell, and band edges in the primitive cell, in our DFT code (190 atoms): 22 s on one H200.", "HSE06 electron–phonon couplings with the band edges in our DFT code (189 atoms): 112 s on one H100.", "DD-r²SCAN in our DFT code: both charges' relaxations, the points of both curves, and the searches for lower electronic states (189 atoms): 214 s on one H100.", "DD-r²SCAN relaxation of the perfect supercell, and band edges in the primitive cell, in our DFT code (190 atoms): 14 s on one H200.", "HISS in our DFT code: both charges' relaxations, the points of both curves, and the searches for lower electronic states (189 atoms): 172 s on one H100.", "HISS relaxation of the perfect supercell, and band edges in the primitive cell, in our DFT code (190 atoms): 28 s on one H200.", "r²SCAN in our DFT code: both charges' relaxations, the points of both curves, and the searches for lower electronic states (189 atoms): 626 s on 32 vCPUs (AMD EPYC 9755).", "r²SCAN relaxation of the perfect supercell, and band edges in the primitive cell, in our DFT code (190 atoms): 12 s on 32 vCPUs (AMD EPYC)."]}